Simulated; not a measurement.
{"formula": "V2MnPd8", "space_group": "C2/m", "property": "plasma frequency and Fermi velocity", "method": {"name": "r²SCAN", "program": "The DFT code and BoltzTraP2 26.3.1", "known_error": "In our tests on 28 metals, its plasma frequencies missed the measured ones by 13% in the median and were mostly too high, most of all in the magnets Fe and FeSn, at 1.7 and 2.6 times the measured."}, "notes": ["BoltzTraP2 interpolated the bands from 2740 irreducible k-points. The sums over the Fermi surface are at 300 K, without spin–orbit coupling. The plasma frequency is Drude's, unscreened. All electrons are taken to have one mean free path λ, which isn't calculated. Correlations that make electrons heavier are left out.", "These are the figures of the magnetic order that is given, and can change much with that order.", "The remaining notes are on the crystal's structure and ground state.", "r²SCAN can give a metal moments that are too large, or that the real one lacks, and can choose the wrong order."], "structure": {"cell": {"a": 13.871, "b": 3.944, "c": 6.159, "beta": 106.25}, "sites": [["V", "4i", 0.2758, 0, 0.3538], ["Mn", "2a", 0, 0, 0], ["Pd", "4i", 0.098, 0, 0.4579], ["Pd", "4i", 0.1809, 0, 0.9172], ["Pd", "4i", 0.3564, 0, 0.8014], ["Pd", "4i", 0.4545, 0, 0.2702]], "relaxed_in": "r²SCAN", "starting_structure": "a calculated one from the Alexandria database"}, "values": {"plasma_frequency_eV": 3.08, "rms_fermi_velocity_1e5_m_per_s": 3.01, "resistivity_times_mean_free_path_1e-16_ohm_m2": 18.8, "lowest_plasma_frequency_eV": 2.89, "highest_plasma_frequency_eV": 3.43, "resistivity_times_mean_free_path_along_best_axis_1e-16_ohm_m2": 15.9, "resistivity_times_mean_free_path_along_worst_axis_1e-16_ohm_m2": 21.4, "spin_polarisation_of_current_percent": 46}, "ground_state": {"method": "r²SCAN", "program": "dft", "energy_above_hull_meV_per_atom": 28, "magnetic_order": "ferrimagnetic"}, "notes_on_the_results": {"notes": ["The plasma frequency is 3.43 eV at 9° from c and 2.89 across that direction, with a root mean square of 3.08.", "The resistivity times λ is 15.9 × 10⁻¹⁶ Ω m² at 7° from c, 20.0 along b and 21.4 at 7° from the normal to the bc plane, with a harmonic mean of 18.8.", "The mean plasma frequency is 2.63 eV for the majority spin and 1.60 eV for the minority spin, which add in squares. In these sums the two spins have 0.20 and 0.39 states per eV and atom, with root-mean-square velocities of 4.44 and 1.92 × 10⁵ m/s. With one relaxation time, the current's spin polarisation is 46%, in favour of the majority spin."]}, "run_times": {"this_property": ["r²SCAN single point with band energies, 15 runs (11 atoms, 600 k-points, spin-polarised): from 22 s (bands at 315 k-points) to 2.5 min (bands at 320 k-points) on 16 vCPUs, summing to 15 min.", "BoltzTraP2, band interpolation and Boltzmann transport, 4 runs (11 atoms, 14 bands): from 5 s (128 irreducible k-points) to 39 s (2,740 irreducible k-points) on 4 vCPUs (Intel Xeon), summing to 60 s.", "Together these used 4.0 vCPU-hours."]}}